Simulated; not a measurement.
{"material": "amorphous Ge₈P₇Se₅₄S₃₁", "nominal_atomic_percent": {"Ge": 8.0, "P": 7.0, "S": 31.0, "Se": 54.0}, "how_its_cells_were_made": "A learned potential (a NEP) cooled 6 melts of about 100 atoms (starting temperature 1200 K) at 0.7 K/ps, under 0.3 GPa, and another, PET-MAD, annealed them. VASP, in r²SCAN+rVV10 without spin, then relaxed each glass's atoms and volume at 0 K. The melts were cooled under a load, which was chosen to bring six trial glasses near their measured densities. So fast a quench leaves more disorder than a real glass has, and the composition may really crystallise or unmix.", "cell": "Number 6 of 6. One cell's values scatter about the glass's.", "atoms_in_the_cell": {"Ge": 8, "P": 8, "S": 31, "Se": 54}, "structure": {"method": "A learned potential's quench, last relaxed in r²SCAN+rVV10 by our DFT code.", "cubic_cell_side_angstrom": 14.383, "positions_angstrom": {"Ge": [[1.24, 1.75, 4.43], [2.99, 11.96, 8.66], [4.28, 8.43, 13.07], [9.99, 12.38, 10.13], [1.76, 10.6, 14.31], [5.22, 11.77, 6.08], [6.41, 5.02, 7.31], [1.82, 9.55, 10.99]], "P": [[1.93, 2.99, 12.24], [13.38, 9.89, 2.48], [13.19, 2.63, 8.4], [5.25, 6.11, 0.87], [4.74, 3.62, 9.92], [5.76, 12.8, 2.95], [12.48, 12.13, 12.33], [13.35, 2.12, 11.3]], "S": [[2.69, 11.61, 10.86], [10.49, 0.43, 0.76], [0.84, 9.09, 12.98], [12.53, 1.0, 9.73], [13.67, 1.04, 5.24], [8.67, 7.57, 5.28], [0.9, 3.98, 1.79], [6.5, 8.11, 13.06], [7.58, 13.18, 0.41], [0.69, 4.24, 13.07], [3.47, 6.76, 14.35], [6.58, 14.37, 1.74], [11.22, 4.7, 13.42], [12.75, 8.27, 1.66], [3.98, 10.33, 14.22], [14.09, 13.41, 5.45], [4.78, 7.44, 5.81], [10.81, 13.37, 12.03], [6.25, 13.4, 4.87], [6.67, 10.08, 5.8], [13.66, 11.97, 10.82], [13.3, 3.9, 10.17], [6.18, 9.64, 3.85], [10.6, 5.53, 3.2], [0.19, 2.15, 1.3], [1.21, 1.51, 11.04], [6.65, 7.67, 0.69], [7.84, 4.3, 8.89], [5.05, 5.64, 2.73], [5.84, 7.16, 7.58], [14.19, 13.12, 7.46]], "Se": [[10.29, 1.32, 6.2], [1.18, 10.42, 2.25], [14.33, 5.33, 7.14], [4.3, 3.92, 7.77], [3.68, 12.47, 2.66], [13.36, 10.06, 4.79], [0.63, 4.05, 4.02], [9.0, 4.92, 1.84], [11.84, 10.21, 13.37], [1.32, 12.87, 13.63], [2.5, 10.08, 7.37], [6.05, 12.53, 13.32], [12.97, 6.51, 5.63], [1.73, 13.94, 8.18], [11.42, 3.51, 7.4], [3.75, 8.16, 10.8], [9.36, 10.71, 7.57], [12.14, 11.86, 2.36], [8.76, 9.06, 9.23], [10.23, 7.66, 3.74], [3.41, 1.72, 13.42], [6.54, 4.82, 10.6], [3.17, 1.12, 5.64], [6.06, 4.34, 14.05], [13.48, 13.16, 14.21], [11.51, 1.47, 2.4], [1.82, 6.7, 7.34], [11.42, 11.37, 8.56], [11.23, 11.04, 4.44], [9.58, 5.95, 14.17], [10.25, 3.01, 12.36], [3.19, 5.96, 5.49], [1.68, 0.82, 2.28], [5.3, 12.52, 8.31], [7.18, 11.05, 2.45], [7.22, 4.49, 5.18], [0.17, 8.77, 9.42], [8.47, 10.7, 10.96], [9.13, 1.86, 14.05], [6.84, 1.42, 11.78], [13.22, 7.55, 10.94], [4.22, 3.15, 0.65], [7.06, 13.47, 11.4], [8.79, 13.58, 6.82], [8.91, 14.25, 9.05], [6.58, 2.22, 5.1], [5.12, 1.45, 10.1], [4.57, 2.07, 3.92], [9.78, 1.93, 4.03], [3.04, 11.26, 5.3], [11.38, 8.9, 11.46], [11.73, 7.89, 7.07], [3.12, 4.61, 11.12], [9.71, 6.77, 7.13]]}}, "density": {"method": "The volume that VASP's r²SCAN+rVV10 gave after the learned potential's quench.", "known_error": "It was about 4% under the measured density in 32 chalcogenide glasses and films.", "g_per_cm3": 3.4}, "thermal_conductivity": {"method": "Calculated by the harmonic theory of Allen and Feldman, in r²SCAN+rVV10 without spin, by our plane-wave PAW DFT code. That relaxed the cell's atoms again at its volume, to 0.003 eV/Å, and found its force constants by perturbation theory, at 300 eV and Γ. They were interpolated to 4×4×4 wavevectors, with the long-ranged forces of the Born charges. A mode's diffusivity sums its couplings to the others by the heat flux, and we gave that sum's delta function a Gaussian's standard deviation of 0.48 meV, which is four spacings of the lower half of the modes. The modes have Bose–Einstein statistics, and the structure is frozen at every temperature. Anharmonicity, the long free paths of sound waves, any electrons' heat and a film's interfaces are left out.", "known_error": "It usually reads low, and it failed its check on changes. For about 35 chalcogenide glasses and films at room temperature, it gave a median of about 0.75 of the measured value, and 0.6 to 1.15 for eight in ten. Most bulk selenides read about 0.7, as did Ge₂Sb₂Te₅, the best-measured film, while one laboratory's films and two Te-rich glasses mostly read high. It followed the changes among bulk Ge–Ga–Se glasses, but among like tellurides it did worse than assuming none. Other temperatures are unchecked, and many such glasses soften or crystallise below 600 K.", "at_300_k_w_per_m_k": 0.126, "along_x_y_and_z_at_300_k_w_per_m_k": [0.117, 0.112, 0.151], "by_temperature_w_per_m_k": {"100 K": 0.116, "150 K": 0.122, "200 K": 0.124, "250 K": 0.126, "300 K": 0.126, "400 K": 0.127, "500 K": 0.127, "600 K": 0.128}}, "dielectric_response": {"method": "Perturbation theory in r²SCAN+rVV10 by our DFT code, on one shifted k-point, with the ions' part from the harmonic modes at Γ. One soft mode can dominate that part in a cell.", "known_error": "These weren't checked against measurements, and defect levels in a quenched cell's gap can inflate them. In 99 chalcogenide cells the electronic constant was a median 6% above that of a method in VASP, and the static one 9%.", "electronic_dielectric_constant": 6.22, "static_dielectric_constant": 10.6, "mean_born_charges_e": {"Ge": 2.33, "P": 2.07, "S": -0.73, "Se": -0.23}}, "run_times": ["r²SCAN+rVV10 relaxation, perturbation theory with a field and Allen–Feldman sums in our DFT code (101 atoms): 607 s on 16 vCPUs (AMD EPYC)."]}